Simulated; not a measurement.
{"kind": "a ferroelectric domain wall's energy and its barrier to moving", "material": "AlN", "phase": "wurtzite (P6₃mc), whose non-polar parent has flat hexagonal layers. That phase is assumed, and needn't be the stable one, nor switch in practice", "condition": "a bulk crystal strained across its polar axis, by +2% in both directions, with c relaxed, as in a film", "wall": "180° wall on (10-10), the zigzag inversion boundary IDB*", "method": "Plane-wave PAW DFT at 0 K, with no applied field and no zero-point energy, in our DFT code, whose builds are named with the runs below. The main method is r²SCAN+rVV10, on whose forces the structures were relaxed. The periodic cell has 36 sites and two walls, and is 25 Å long. Its first two vectors are the single domain's, and its third was free, under that domain's own stress, so that the energies are enthalpies. The two domains were joined at a plane and relaxed, from 3 starts. The learned potential PET-MAD then relaxed 15 shaken or shifted copies of one wall, and found no other low form that passed our tests. The step is a climbing elastic band of 7 images, on which one wall moves by 2.74 Å to its next like place, everywhere at once. PET-MAD relaxed 4 starting paths, and DFT 1 of them, with steps that the potential proposed. All that was done again in r²SCAN and PBEsol, each from its own relaxed crystal. The values in LDA and HSE06 are single points on the main method's structures, stretched to each one's own lattice, which tend to agree better than separate relaxations would. Our DFT code's energies are on a 4×6×1 k-mesh through Γ, where the relaxations had it shifted, at a cutoff of 540 eV (510 in HSE06). Its search for lower electronic states was on for each of those points, which were closed shells, without spin. A real wall moves far more easily, by small nuclei and with the help of heat.", "numerical_checks": "In a few early wurtzites and PbTiO₃, VASP's wall energies and barriers on the same structures lay within 3% of these. In 19 walls a search three times as wide changed no energy by over 0.1%, and lowered no barrier by over 3.4 mJ/m² (7%). In short cells of 17 wurtzites and PbTiO₃ the RPA's wall energies lay 3 to 14% over r²SCAN's, and its barriers within 9%. In AgI, CuI and CuBr its energies were 25 to 290% higher, and its barriers up to 41%. In nine fluorites its energies lay within 3%, but for the Pbca wall's, which were about 10 mJ/m² (35 to 71%) lower, and its barriers were up to 54% higher. In longer cells GaN's values moved by under 1%, and the energy and barrier of PbTiO₃'s 90° wall by 1.5 and 11%.", "series": ["The 180° wall on (10-10), the zigzag inversion boundary IDB*, in bulk AlN that is strained across its polar axis, changing the biaxial strain"], "lab_check": "No measured barrier or binding energy was found, nor any directly measured wall energy, so those are unchecked. The main method met five of six marks on walls' structure and gap, which were set beforehand. At GaN's (10-10) wall one domain's Ga layers lie 7.5 pm along c from the other's N layers, against a measured 8 ± 1 (7% less), and the wall expands by 4.7 pm, against 0 ± 4, which is the miss (1.7% of the planes' spacing; Labat et al., doi:10.1021/acsnano.5b03857). That plane is lower than (11-20), as is seen. The gap there is unchanged within 0.4%, where luminescence suggests a fall of 0.55% (arXiv:1607.04036). That met its mark only barely, so small changes of a gap shouldn't be trusted. In GaN with 31% Sc, the steps between facing columns are 2% larger for the metals, and 15% smaller for N, than those imaged in a film that its authors modelled at that share (arXiv:2312.08645).", "wall_energy_mJ_per_m2": {"r²SCAN+rVV10": 232.1, "r²SCAN": 222.0, "PBEsol": 226.5, "LDA": 238.8, "HSE06": 225.1}, "barrier_to_one_step_mJ_per_m2": {"r²SCAN+rVV10": 432.5, "r²SCAN": 434.4, "PBEsol": 390.2, "LDA": 410.1, "HSE06": 426.9}, "agreement": "The methods agree on the sign of the wall's energy, and span 7% of the largest value. The methods agree on the sign of the barrier, and span 10% of the largest value.", "frame": "The wall lies in the xy plane, with the domain A above it and B below, and a step moves it upwards, so that B grows. From the non-polar parent, A's cations are shifted against its anions towards +x, and B's towards −x, and at a 90° wall both towards +z as well. A row is a line of atoms along x.", "in_r²SCAN+rVV10": {"single_domain": {"lattice_Å": {"a": 3.166, "c": 4.914}, "tensile_stress_GPa": {"a": 9.0, "c": 0.0}, "change_of_polarisation_as_the_wall_passes_by_Berry_phases_µC_per_cm2": 251.0}, "expansion_across_the_wall_pm": 3, "offset_of_A's_cation_lattice_from_B's_along_x_and_y_pm": [66, 0], "rows_across_the_wall": {"columns": "element, height above the wall (Å), shift along x (Å) from the middle of its three anions in the basal plane and the two along c", "rows": ["Al -4.6 -0.553", "Al -3.7 -0.557", "Al -1.8 -0.554", "Al -0.9 -0.449", "Al 0.9 0.449", "Al 1.8 0.554", "Al 3.7 0.558", "Al 4.6 0.553", "Al 6.4 0.554"]}, "bonds_and_charges": {"about": "An ion's neighbours are the counter-ions within 1.27 times the mean of its three shortest bonds.", "in_a_domain": {"Al": {"ions_by_number_of_neighbours": {"4": 2}, "shortest_mean_longest_bond_Å": [1.903, 1.908, 1.91], "least_and_most_Bader_charge": [2.5, 2.5]}, "N": {"least_and_most_Bader_charge": [-2.5, -2.5]}}, "within_2.9_Å_of_the_wall": {"Al": {"ions_by_number_of_neighbours": {"4": 4}, "shortest_mean_longest_bond_Å": [1.895, 1.904, 1.929], "least_and_most_Bader_charge": [2.5, 2.5]}, "N": {"least_and_most_Bader_charge": [-2.5, -2.5]}}, "the_same_at_the_top_of_the_step": {"Al": {"ions_by_number_of_neighbours": {"4": 5}, "shortest_mean_longest_bond_Å": [1.865, 1.919, 2.337], "least_and_most_Bader_charge": [2.49, 2.5]}, "N": {"least_and_most_Bader_charge": [-2.51, -2.48]}}}, "step": {"wall's_area_in_the_cell_Å2": 15.6, "images'_energies_meV": [0, 167, 369, 420, 345, 420, 369, 165, 0], "share_of_the_step's_dipole_by_formal_charges": [0.0, 0.12, 0.23, 0.33, 0.5, 0.68, 0.77, 0.88, 1.0], "furthest_move": "Al, by 0.64 Å", "order": "The cell's 2 moving rows go one after another.", "field_that_would_tilt_every_image_below_the_start_to_first_order_MV_per_cm": 24.0}}, "in_r²SCAN": {"lattice_Å": {"a": 3.169, "c": 4.922}, "tensile_stress_GPa": {"a": 9.0, "c": 0.0}, "change_of_polarisation_as_the_wall_passes_by_Berry_phases_µC_per_cm2": 251.0}, "in_PBEsol": {"lattice_Å": {"a": 3.175, "c": 4.919}, "tensile_stress_GPa": {"a": 8.3, "c": 0.0}, "change_of_polarisation_as_the_wall_passes_by_Berry_phases_µC_per_cm2": 247.8}, "band_edges": {"about": "On the k-mesh, with the potentials lined up in the middles of the domains.", "r²SCAN+rVV10": {"gap_of_a_single_domain_eV": 4.467, "gap_of_the_cell_with_walls_eV": 4.359, "shifts_of_its_valence_and_conduction_edges_eV": [0.07, -0.03]}, "HSE06": {"gap_of_a_single_domain_eV": 5.201, "gap_of_the_cell_with_walls_eV": 5.094, "shifts_of_its_valence_and_conduction_edges_eV": [0.07, -0.03]}}, "structure_in_r²SCAN+rVV10": {"about": "The atoms within 5.5 Å of the plane where the domains were joined, in Å.", "cell": [[4.914, 0.0, 0.0], [0.0, 3.166, 0.0], [-0.001, 1.584, 24.742]], "atoms": ["Al -0.336 1.583 -4.578", "N 2.675 1.583 -4.581", "Al 2.118 0.000 -3.673", "N 0.217 0.000 -3.667", "Al -0.338 0.000 -1.832", "N 2.679 0.000 -1.843", "Al 2.135 1.583 -0.952", "N 0.207 1.583 -0.945", "Al 0.306 1.583 0.962", "N 2.235 1.583 0.956", "Al 2.780 3.166 1.843", "N -0.238 3.166 1.854", "Al 0.324 3.167 3.683", "N 2.225 3.166 3.678", "Al 2.778 1.584 4.590", "N -0.232 1.584 4.592"]}, "run_times": ["r²SCAN+rVV10 relaxation of the unit cell in our DFT code, with starts or steps proposed by the learned potential PET-MAD, and its Berry phases, 2 runs (4 atoms): 26 to 32 s each on 8 vCPUs (AMD EPYC).", "r²SCAN+rVV10 relaxations and elastic bands of a clean wall in our DFT code, with starts or steps proposed by the learned potential PET-MAD (36 atoms): 250 s on 8 vCPUs (AMD EPYC).", "r²SCAN+rVV10 single points in our DFT code, with a search for lower electronic states (36 atoms): 34 s on 8 vCPUs (AMD EPYC).", "LDA relaxation of the unit cell in our DFT code, with starts or steps proposed by the learned potential PET-MAD, and its Berry phases, 2 runs (4 atoms): 17 to 24 s each on 8 vCPUs (AMD EPYC).", "LDA single points in our DFT code, with a search for lower electronic states (36 atoms): 16 s on 8 vCPUs (AMD EPYC).", "HSE06 relaxation of the unit cell in our DFT code, with starts or steps proposed by the learned potential PET-MAD, 2 runs (4 atoms): 19 to 27 s each on 8 vCPUs (AMD EPYC).", "HSE06 single points in our DFT code, with a search for lower electronic states (36 atoms): 26 s on one H200.", "r²SCAN relaxation of the unit cell in our DFT code, with starts or steps proposed by the learned potential PET-MAD, and its Berry phases, 2 runs (4 atoms): 22 to 35 s each on 8 vCPUs (AMD EPYC).", "r²SCAN relaxations and elastic bands of a clean wall in our DFT code, with starts or steps proposed by the learned potential PET-MAD (36 atoms): 212 s on 8 vCPUs (AMD EPYC).", "r²SCAN single points in our DFT code, with a search for lower electronic states (36 atoms): 20 s on 8 vCPUs (AMD EPYC).", "PBEsol relaxation of the unit cell in our DFT code, with starts or steps proposed by the learned potential PET-MAD, and its Berry phases, 2 runs (4 atoms): 20 to 24 s each on 8 vCPUs (AMD EPYC).", "PBEsol relaxations and elastic bands of a clean wall in our DFT code, with starts or steps proposed by the learned potential PET-MAD (36 atoms): 170 s on 8 vCPUs (AMD EPYC).", "PBEsol single points in our DFT code, with a search for lower electronic states (36 atoms): 17 s on 8 vCPUs (AMD EPYC)."]}